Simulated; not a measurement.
{"formula": "LaRhTeO6", "space_group": "P-31c", "property": "large polarons", "method": {"name": "r²SCAN, by Fröhlich's model and Feynman's solution of it, from the band masses, the Born charges and the vibrations at Γ", "program": "dft", "known_error": "In our tests on six simple semiconductors and halides, the electrons' coupling lay within 20% of the value that follows from measurements in five (listed by Devreese, arXiv:cond-mat/0004497) and was half of it in CuCl (whose measured phonon we took from memory), and holes, edges of d or f bands and compounds of Pb, Bi or Po weren't tested."}, "notes": ["Spin–orbit coupling is left out. Where an edge is made of the levels of Te, other than s levels, it can change that carrier's mass severalfold, and the other values change with the mass.", "Masses are in electron masses, at the polar phonons' energy from each band edge, and α is the Fröhlich coupling. The model leaves out short-range forces, which can trap a carrier whatever its α.", "Here k is in the reciprocal vectors of the cell that is given.", "The remaining notes are on the crystal's structure and ground state.", "In our tests on compounds of Rh, Ir, Pd, Pt or Au with oxygen or a halogen, the gap in r²SCAN was typically 30 to 50% narrower than HSE06's, which may itself be too wide."], "caution": "Some of these results are doubtful; see the notes after them.", "structure": {"cell": {"a": 5.238, "c": 10.396}, "sites": [["La", "2b", 0, 0, 0], ["Rh", "2c", "1/3", "2/3", 0.25], ["Te", "2d", "2/3", "1/3", 0.25], ["O", "12i", 0.0135, 0.3723, 0.6457]], "relaxed_in": "r²SCAN", "starting_structure": "a calculated one from the Alexandria database"}, "values": {"electron_frohlich_coupling": 4.77, "electron_polaron_binding_meV": 248, "electron_polaron_mass_m_e": 14, "hole_frohlich_coupling": 8.0, "hole_polaron_binding_meV": null, "hole_polaron_mass_m_e": null, "mean_longitudinal_polar_phonon_meV": 48}, "ground_state": {"method": "r²SCAN", "program": "dft", "energy_above_hull_meV_per_atom": 0, "magnetic_order": "none"}, "notes_on_the_results": {"notes": ["ε∞ is 4.62 and ε₀ is 13.7, and 1/ε∞ − 1/ε₀, as a mean over directions, is 0.144. The longitudinal polar modes that screen most lie between 19 and 85 meV. One mean stands for them only roughly.", "Electrons, at a point near k = (0.38, 0.21, 0.5): the conductivity mass is 3.9, and α uses ⟨√m⟩² = 3.5. Summed over the polar modes, α is 4.77, and with a mean phonon of 48 meV the length √(ħ/2mω) is 4.8 Å. The polaron is bound by 248 meV, and its mass is 14. So heavy a carrier, with so short a length, may really be a small polaron, which this model doesn't describe.", "Holes, at a point near k = (0.51, −0.25, 0.31): the conductivity mass is 7.3, and α uses ⟨√m⟩² = 10. Summed over the polar modes, α is 8.00, and with a mean phonon of 48 meV the length √(ħ/2mω) is 2.8 Å. The polaron is bound by 470 meV, and its mass is 380. With the band's anisotropy, the coupling adds to the polaron's mass, to first order, as α = 10.08 would in a round band. By direction and band, the masses run from about 2.0 to 42 or more, so one mass stands for them only roughly. The polaron's binding and mass count as no value, since so strongly coupled a carrier may well trap itself and hop, which a large polaron's model doesn't describe.", "Each band within 0.12 eV of an edge is calculated out to 0.4 Å⁻¹ from it, and interpolated smoothly between the calculated directions. The conductivity mass is from the carriers' mean squared speed in those bands, by Boltzmann's weights. Their kT is set to two fifths of the phonons' energy, so that a parabolic band's current would be carried at that energy.", "For the coupling and the range of masses, a band is taken as a parabola in each direction, which understates α and the polaron's mass where it flattens further out. Where it doesn't reach the phonons' energy, the parabola is fitted where it comes nearest to that, and is rough. In the coupling, a split-off band counts by its Boltzmann factor at 300 K, or is left out if it's over 0.04 eV away and flat in some direction. A polaron's mass is the conductivity mass times the factor that Feynman's whole solution gives for the ellipsoid that best fits its band."]}, "run_times": {"this_property": ["r²SCAN DFPT Γ-point phonons, permittivity and Born charges with their ground state (18 atoms, 75 k-points, further k-points of its own for the field's response): 36 s on 16 vCPUs (AMD EPYC).", "r²SCAN single point with band energies, 2 runs (18 atoms, 48 k-points): 16 s (bands at 197 k-points) and 28 s (bands at 393 k-points) on 16 vCPUs (AMD EPYC).", "r²SCAN single point with band energies (18 atoms, 48 k-points, bands at 1 k-point): 7 s on 4 vCPUs (AMD EPYC).", "Together these used 22 vCPU-minutes."]}}